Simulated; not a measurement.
{"formula": "Ca5Cu2Ga", "space_group": "I4/mcm", "property": "orbital make-up of the electronic states", "method": {"name": "r²SCAN, with Löwdin's projections of the states", "program": "our DFT code", "known_error": "In our tests on 61 crystals, our DFT code and VASP agreed within 0.05 eV on a centre and 1 point on a share nine times in ten, but another choice of orbitals often changes a share by 10 to 60% of itself, and typically moves a centre by 0.1 eV, or by 0.3 for an early metal's d and 0.7 for a metal's p."}, "notes": ["Our DFT code projects the states on free atoms' orbitals, made orthogonal by Löwdin's method, and our own script averages over energy, so counts and shares are approximate.", "A shell's centre is the mean energy of the middle 80% of its filled states, over all its element's atoms, and its marks are the means around their 10% and 90% points. Its count includes its share of the bonds, so a formally empty shell has one too.", "Energies are from the Fermi level, and states are counted down to −12 eV, or −17 for Ga 4s and Ga 4p. A shell may have gaps between its marks, so its centre is a mean and needn't be a level. Weight in a distant band can pull a mark far out, and the centre too.", "Densities of states are of both spins, and are converged to about 5%, except beside narrow peaks and in dips. Those at the Fermi level are averaged over about 0.1 eV, so beside a steep edge they take in its tail.", "The rest of the states lies in shells that aren't named, such as most elements' outer s, or in no orbital, as between the atoms. Most metals' empty p shells aren't projected on, so their neighbours' counts and shares take in part of that weight.", "The empty d shell of Ca is projected on for the shares, and not for the counts.", "The d shell of Ca is wide enough to take in part of the neighbours' states, so its weight at the Fermi level can be too high."], "structure": {"cell": {"a": 7.744, "c": 14.64}, "sites": [["Ca", "4c", 0, 0, 0], ["Ca", "16l", 0.175, 0.675, 0.143], ["Cu", "8h", 0.3906, 0.8906, 0], ["Ga", "4a", 0, 0, 0.25]], "relaxed_in": "r²SCAN", "starting_structure": "a calculated one from the Alexandria database"}, "values": {"filled_shells": {"Cu 3d": {"electrons_per_atom": 9.9, "centre_eV": -3.02, "lower_mark_eV": -3.4, "upper_mark_eV": -2.6}, "Ga 4s": {"electrons_per_atom": 1.7, "centre_eV": -5.77, "lower_mark_eV": -6.3, "upper_mark_eV": -3.1}, "Ga 4p": {"electrons_per_atom": 3.7, "centre_eV": -1.13, "lower_mark_eV": -2.4, "upper_mark_eV": -0.3}}, "states_at_the_fermi_level_per_eV_per_atom": 0.56, "mean_states_per_eV_per_atom_in_ranges_from_the_fermi_level": {"−1.5 to 0 eV": 0.55, "−0.3 to 0 eV": 0.56, "0 to 0.3 eV": 0.64, "0 to 1.5 eV": 0.78}, "shares_at_the_fermi_level_percent": {"Ca 3d": 47, "Ga 4p": 19, "Cu 3d": 2, "the rest": 32}, "states_at_the_fermi_level_per_eV_per_atom_of_its_element": {"Ca 3d": 0.42, "Cu 3d": 0.046, "Ga 4s": 0.02, "Ga 4p": 0.84}}, "ground_state": {"method": "r²SCAN", "program": "our DFT code", "energy_above_hull_meV_per_atom": 6, "magnetic_order": "none"}, "notes_on_the_results": {"notes": ["Within 1.5 eV of the Fermi level the density of states, per eV and atom and averaged over about 0.1 eV, is highest (1.25) at +1.10 eV. It stays above half of that from +0.12 to +1.28 eV. Within 1.5 eV of the Fermi level it is lowest (0.23) at +1.40 eV."]}, "run_times": {"this_property": ["Our DFT code, r²SCAN single point with density of states, 2 runs (16 atoms, 5×5×5 k-mesh, 10×10×10 k-mesh for the density of states): 38 to 44 s each on 16 vCPUs (AMD EPYC).", "Of these, the runs added for the analysis of the shells (methods run: r²SCAN) used 10 vCPU-minutes.", "Of these, the runs added for the analysis of the Fermi level (methods run: r²SCAN) used 12 vCPU-minutes.", "A calculation may also rest on runs that weren't added for it."]}}